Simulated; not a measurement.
{"formula": "C10H13N5OS", "space_group": "C2", "property": "orbital make-up of the electronic states", "method": {"name": "r²SCAN+rVV10, with Löwdin's projections of the states", "program": "our DFT code", "known_error": "In our tests on 61 crystals, our DFT code and VASP agreed within 0.05 eV on a centre and 1 point on a share nine times in ten, but another choice of orbitals often changes a share by 10 to 60% of itself, and typically moves a centre by 0.1 eV, or by 0.3 for an early metal's d and 0.7 for a metal's p."}, "notes": ["Our DFT code projects the states on free atoms' orbitals, made orthogonal by Löwdin's method, and our own script averages over energy, so counts and shares are approximate.", "A shell's centre is the mean energy of the middle 80% of its filled states, over all its element's atoms, and its marks are the means around their 10% and 90% points. Its count includes its share of the bonds, so a formally empty shell has one too.", "Energies are from the valence-band top, and states are counted down to −12 eV. A shell may have gaps between its marks, so its centre is a mean and needn't be a level. Weight in a distant band can pull a mark far out, and the centre too.", "The shares of the highest filled and the lowest empty state are means over any states that are degenerate with them. Those within 0.3 eV can differ, since a flatter band nearby can outweigh that state.", "The rest of the states lies in shells that aren't named, such as most elements' outer s, or in no orbital, as between the atoms.", "The remaining notes are on the crystal's structure and ground state.", "In a crystal of molecules, the gap in r²SCAN+rVV10 was typically 35 to 45% narrower than by G₀W₀ in our tests."], "caution": "Some of these results are doubtful; see the notes after them.", "structure": {"cell": {"a": 11.418, "b": 5.812, "c": 16.401, "beta": 95.52}, "sites": [["C", "4c", 0.0429, 0, 0.1878], ["C", "4c", 0.0799, 0.7015, 0.7129], ["C", "4c", 0.0874, 0.782, 0.2104], ["C", "4c", 0.1058, 0.1472, 0.1417], ["C", "4c", 0.1279, 0.5184, 0.6632], ["C", "4c", 0.1244, 0.6699, 0.9592], ["C", "4c", 0.1974, 0.7196, 0.1864], ["C", "4c", 0.2148, 0.0827, 0.1176], ["C", "4c", 0.2393, 0.3669, 0.8595], ["C", "4c", 0.2478, 0.8417, 0.4123], ["H", "4c", 0.0412, 0.057, 0.7941], ["H", "4c", 0.0622, 0.8533, 0.6732], ["H", "4c", 0.0731, 0.5088, 0.2856], ["H", "4c", 0.0558, 0.6287, 0.9103], ["H", "4c", 0.0713, 0.3162, 0.125], ["H", "4c", 0.0972, 0.8165, 0.9939], ["H", "4c", 0.1064, 0.1654, 0.3442], ["H", "4c", 0.1309, 0.0748, 0.5605], ["H", "4c", 0.1488, 0.7515, 0.7607], ["H", "4c", 0.1416, 0.5222, 0.9999], ["H", "4c", 0.1554, 0.3111, 0.8781], ["H", "4c", 0.1934, 0.3035, 0.4127], ["H", "4c", 0.2324, 0.5506, 0.2027], ["O", "4c", 0.2296, 0.7411, 0.9263], ["N", "4c", 0.023, 0.6229, 0.2512], ["N", "4c", 0.0752, 0.3278, 0.6389], ["N", "4c", 0.1532, 0.221, 0.5931], ["N", "4c", 0.1905, 0.2239, 0.3569], ["N", "4c", 0.2356, 0.5338, 0.6339], ["S", "4c", 0.1291, 0.7774, 0.4608]], "relaxed_in": "r²SCAN+rVV10", "starting_structure": "a measured one from the Crystallography Open Database"}, "values": {"filled_shells": {"C 2p": {"electrons_per_atom": 2.6, "centre_eV": -5.83, "lower_mark_eV": -9.9, "upper_mark_eV": -1.9}, "H 1s": {"electrons_per_atom": 0.6, "centre_eV": -6.65, "lower_mark_eV": -10.2, "upper_mark_eV": -3.3}, "O 2p": {"electrons_per_atom": 4.2, "centre_eV": -5.0, "lower_mark_eV": -8.5, "upper_mark_eV": -1.5}, "N 2p": {"electrons_per_atom": 3.3, "centre_eV": -6.17, "lower_mark_eV": -10.3, "upper_mark_eV": -2.0}, "S 3p": {"electrons_per_atom": 4.4, "centre_eV": -2.34, "lower_mark_eV": -6.0, "upper_mark_eV": -1.1}}, "shares_within_0.3_eV_of_the_valence_band_top_percent": {"C 2p": 52, "N 2p": 26, "O 2p": 14, "H 1s": 5, "the rest": 3}, "shares_within_0.3_eV_of_the_conduction_band_bottom_percent": {"C 2p": 59, "N 2p": 22, "S 3p": 6, "H 1s": 4, "the rest": 9}, "shares_of_the_highest_filled_state_percent": {"C 2p": 52, "N 2p": 25, "O 2p": 15, "H 1s": 5, "the rest": 2}, "shares_of_the_lowest_empty_state_percent": {"C 2p": 66, "N 2p": 17, "H 1s": 4, "S 3p": 3, "the rest": 10}}, "ground_state": {"method": "r²SCAN+rVV10", "program": "our DFT code", "energy_above_hull_meV_per_atom": 241, "magnetic_order": "none"}, "notes_on_the_results": {"notes": ["What a shell has below the lowest energy that is counted, as in the 2s bands of N, O and F, is left out, so its count can be short. That limit may run through a band here, so the marks and centres of H 1s and N 2p may depend on it."]}, "run_times": {"this_property": ["Our DFT code, r²SCAN+rVV10 single point with density of states (60 atoms, 75 k-points, 484-point k-mesh for the density of states): 3.4 min on 16 vCPUs (AMD EPYC)."]}}